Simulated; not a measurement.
{"formula": "Ba8Au2In3", "space_group": "Cmmm", "property": "relaxed structure and formation energy", "method": {"name": "r²SCAN", "program": "dft", "known_error": "On alloys and other crystals with few anions or none in our tests, it missed measured formation enthalpies by 0.05 eV per atom and volumes by 1.5% on average. Its competing phases and elements may have used any of our builds. Put on one zero, their energies agreed within 0.13 meV per atom in nine of ten, but about one magnetic run in fifty ended in another state."}, "notes": ["DFT took every step of the relaxation. No distortion of lower symmetry was looked for, except any that an order of spins or orbitals brings, so the crystal may be unstable against one.", "The values with spin–orbit coupling rest on a further run, with no atom moved. All the others leave it out.", "The hull is built from a list of measured and predicted phases of these elements, in the same method. Most of those were relaxed by a learned potential and then loosely by DFT, which in a few left the potential's cell as it was.", "In our tests the cohesive energies of 22 transition metals missed by 0.4 eV per atom on average, and a compound carries its elements' errors in proportion.", "The states at the Fermi level are averaged over about 0.1 eV.", "A label such as Ba1 counts that element's sites, in the structure's order.", "The formation energy is relative to bcc Ba, fcc Au and tetragonal In.", "Our list of phases has no other structure of this formula, so none was compared."], "structure": {"cell": {"a": 9.964, "b": 17.747, "c": 6.12}, "sites": [["Ba", "4i", 0, 0.1865, 0], ["Ba", "4i", 0, 0.3961, 0], ["Ba", "8q", 0.2251, 0.122, 0.5], ["Au", "4j", 0, 0.2689, 0.5], ["In", "2c", 0.5, 0, 0.5], ["In", "4g", 0.1533, 0, 0]], "relaxed_in": "r²SCAN", "before_relaxation": {"source": "a calculated one from the Alexandria database", "space_group": "Cmmm", "cell": {"a": 10.002, "b": 17.963, "c": 6.195}, "sites": [["Ba", "4i", 0, 0.1841, 0], ["Ba", "4i", 0, 0.3959, 0], ["Ba", "8q", 0.2258, 0.122, 0.5], ["Au", "4j", 0, 0.2676, 0.5], ["In", "2c", 0.5, 0, 0.5], ["In", "4g", 0.1593, 0, 0]]}}, "values": {"formation_energy_eV_per_atom": -0.456, "energy_above_hull_meV_per_atom": 90, "cohesive_energy_eV_per_atom": 2.79, "band_gap_eV": 0.0, "states_at_fermi_level_per_eV_per_atom": 0.95, "unenhanced_sommerfeld_coefficient_mJ_per_K2_per_mol_of_atoms": 2.24, "density_g_per_cm3": 5.64, "volume_Å3_per_atom": 41.62, "magnetic_order": "none", "formation_energy_with_spin_orbit_eV_per_atom": -0.459, "band_gap_with_spin_orbit_eV": 0.0, "states_at_fermi_level_with_spin_orbit_per_eV_per_atom": 0.93, "dimensions_of_bonding": 3, "is_polar": false, "nearest_neighbours_Å": {"In–In": 3.06, "Ba–Au": 3.35, "Ba–In": 3.49}, "neighbours": {"Ba1": "2 Au at 3.39 Å, 2 In at 3.64 Å and 5 Ba (1 at 3.72 and 4 at 3.96 Å)", "Ba2": "4 In (2 at 3.57 and 2 at 3.92 Å), 6 Ba (1 at 3.69, 1 at 3.72 and 4 at 4.12 Å) and 2 Au at 3.80 Å", "Ba3": "2 Au at 3.35 and 3.44 Å, 3 In (1 at 3.49 and 2 at 3.82 Å) and 5 Ba (2 at 3.96, 2 at 4.12 and 1 at 4.33 Å)", "Au": "8 Ba at 3.35 to 3.80 Å", "In1": "8 Ba (4 at 3.49 and 4 at 3.57 Å)", "In2": "1 In at 3.06 Å and 8 Ba (2 at 3.64, 4 at 3.82 and 2 at 3.92 Å)"}, "lowest_mixture_of_other_formulas": [{"formula": "Ba28In11", "space_group": "Imm2", "share_of_atoms": 0.529, "formation_energy_eV_per_atom": -0.395, "structure_is_by_analogy": true}, {"formula": "BaAu", "space_group": "Pnma", "share_of_atoms": 0.308, "formation_energy_eV_per_atom": -0.789, "structure_is_from": "the Materials Project"}, {"formula": "BaIn", "space_group": "Cmcm", "share_of_atoms": 0.163, "formation_energy_eV_per_atom": -0.579, "structure_is_from": "the Materials Project"}], "energy_above_that_mixture_meV_per_atom": 90, "lower_form_from_a_second_start": {"space_group": "Cmmm", "cell": {"a": 11.562, "b": 16.934, "c": 5.725}, "sites": [["Ba", "4i", 0, 0.1254, 0], ["Ba", "4i", 0, 0.3667, 0], ["Ba", "8q", 0.2543, 0.1302, 0.5], ["Au", "4j", 0, 0.2436, 0.5], ["In", "2c", 0.5, 0, 0.5], ["In", "4g", 0.2566, 0, 0]]}}, "notes_on_the_results": {"notes": ["Started from a learned potential's guess instead, DFT relaxes the crystal into another form, with space group Cmmm and 43.11 Å³ per atom, which is 20 meV per atom lower, and which the energy above the hull doesn't count. That form is ferromagnetic, with moments of up to 0.15 μB within atomic spheres.", "Neighbours in that form: Ba1 has 2 Au at 3.49 Å, 2 In at 3.65 Å and 6 Ba (1 at 4.09, 4 at 4.10 and 1 at 4.25 Å). Ba2 has 2 Au at 3.54 Å, 4 In (2 at 3.61 and 2 at 3.65 Å) and 5 Ba (4 at 4.03 and 1 at 4.09 Å). Ba3 has 2 Au at 3.51 and 3.56 Å, 3 In (1 at 3.60 and 2 at 3.61 Å) and 6 Ba at 4.03 to 4.41 Å. Au has 8 Ba at 3.49 to 3.56 Å [cube]. In1 has 8 Ba (4 at 3.60 and 4 at 3.65 Å). In2 has 8 Ba (6 at 3.61 and 2 at 3.65 Å).", "The other values and the later notes are of the crystal, and not of that form.", "No moments survive from a start with parallel spins."]}, "run_times": {"relaxation_and_ground_state": ["The learned potential PET-MAD, first guess at the structure, which DFT may not use (13 atoms): 16 s on 4 vCPUs (AMD EPYC).", "r²SCAN single point, 8 runs (13 atoms): from 18 s (60 k-points, light settings) to 2.3 min (54 k-points, spin-polarised, light settings) on 4 vCPUs (Intel Xeon), summing to 8.4 min.", "r²SCAN single point, 6 runs (spin-polarised, light settings): from 22 s (13 atoms, 80 k-points) to 4.3 min (26 atoms, 40 k-points) on 16 vCPUs (Intel Xeon), summing to 13 min.", "r²SCAN relaxation, 7 runs (13 atoms): from 16 s (144 k-points, 3 steps) to 2.4 min (80 k-points, spin-polarised, 6 steps) on 16 vCPUs (Intel Xeon), summing to 6.7 min.", "r²SCAN single point with band energies (13 atoms, 96 k-points, bands at 96 k-points): 37 s on 16 vCPUs (Intel Xeon).", "r²SCAN single point with density of states (13 atoms, 45 k-points, 360-point k-mesh for the density of states): 11 s on 16 vCPUs (Intel Xeon).", "r²SCAN+SOC single point with density of states (13 atoms, 45 k-points, 360-point k-mesh for the density of states): 89 s on 16 vCPUs (Intel Xeon).", "Together these used 6.5 vCPU-hours."]}}